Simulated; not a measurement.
{"material": "amorphous Zn₄₆In₂₆Sn₁₅Ga₁₃ oxide", "nominal_atomic_percent": {"Ga": 5.54, "In": 11.09, "O": 57.36, "Sn": 6.4, "Zn": 19.62}, "how_its_cells_were_made": "The learned potential PET-MAD-S 1.6 cooled 6 melts of about 100 atoms (starting temperature 2800 to 3200 K) at 63 to 71 K/ps, with its pressure corrected to DFT's, to 45% of their starting temperature, and then to 300 K in a few ps. VASP, in r²SCAN+rVV10 without spin, then relaxed each glass's atoms and volume at 0 K. Springs kept the hot anions from pairing. So fast a quench leaves more disorder than a real glass has, and the composition may really crystallise or unmix.", "cell": "Number 6 of 6. One cell's values scatter about the glass's.", "atoms_in_the_cell": {"Ga": 5, "In": 11, "O": 58, "Sn": 7, "Zn": 20}, "structure": {"method": "A learned potential's quench, last relaxed in r²SCAN+rVV10 by our DFT code.", "cubic_cell_side_angstrom": 10.744, "positions_angstrom": {"Ga": [[10.0, 8.97, 2.85], [4.47, 3.4, 6.8], [7.54, 4.13, 10.64], [8.76, 9.91, 8.38], [2.6, 5.0, 1.71]], "In": [[6.61, 6.12, 7.87], [0.23, 3.73, 0.05], [0.78, 1.03, 8.42], [9.76, 1.94, 3.33], [5.08, 8.26, 5.26], [7.21, 6.34, 2.59], [1.8, 7.48, 4.51], [4.29, 7.97, 2.11], [3.88, 3.04, 9.83], [0.39, 7.63, 8.2], [7.52, 4.27, 5.49]], "O": [[4.38, 9.56, 6.92], [1.17, 8.72, 6.14], [9.18, 4.95, 10.36], [5.23, 1.12, 2.73], [3.19, 3.94, 5.46], [9.39, 9.98, 1.45], [3.77, 9.7, 1.15], [1.46, 0.69, 6.25], [0.18, 2.97, 8.88], [0.15, 0.0, 3.6], [3.63, 6.7, 5.75], [1.51, 0.26, 0.87], [2.42, 7.44, 8.61], [8.93, 0.9, 5.06], [6.96, 10.49, 0.89], [0.15, 7.9, 10.33], [5.34, 6.78, 3.62], [10.18, 2.2, 1.23], [7.84, 6.17, 4.52], [5.94, 3.78, 4.19], [4.05, 1.62, 5.94], [2.33, 3.38, 0.63], [9.89, 0.3, 7.28], [9.28, 8.88, 4.63], [5.26, 2.42, 8.19], [7.85, 2.39, 10.1], [6.17, 7.5, 1.12], [9.58, 0.14, 9.77], [8.87, 7.48, 1.92], [1.43, 9.85, 8.91], [2.52, 5.86, 3.4], [0.92, 5.54, 0.9], [9.44, 8.44, 7.33], [7.05, 4.46, 1.64], [6.27, 5.01, 9.64], [6.68, 7.99, 6.65], [3.33, 4.34, 8.18], [7.82, 1.76, 2.41], [0.69, 3.24, 6.18], [7.6, 8.72, 9.36], [3.51, 6.45, 0.74], [7.15, 10.73, 7.63], [6.16, 10.0, 4.48], [5.09, 7.26, 8.75], [3.51, 8.91, 3.9], [5.64, 4.85, 6.48], [2.78, 1.44, 9.03], [2.71, 1.03, 3.51], [8.46, 5.75, 7.06], [8.22, 3.15, 7.28], [9.22, 3.58, 4.55], [0.98, 8.35, 2.73], [4.16, 4.21, 2.46], [5.26, 2.38, 0.43], [0.99, 3.03, 3.5], [0.3, 5.59, 8.28], [4.81, 10.42, 9.43], [0.03, 6.37, 5.14]], "Sn": [[4.27, 5.17, 4.31], [2.14, 2.19, 5.06], [5.87, 9.12, 8.33], [9.01, 7.2, 5.74], [8.61, 1.0, 0.61], [10.65, 10.27, 5.55], [5.8, 2.98, 2.33]], "Zn": [[5.12, 0.36, 0.64], [1.43, 4.16, 7.72], [9.45, 4.48, 8.29], [2.58, 9.19, 7.46], [7.11, 1.96, 8.35], [6.87, 0.06, 2.86], [4.4, 0.39, 4.33], [4.16, 0.75, 7.75], [9.65, 2.3, 6.31], [9.97, 6.54, 0.64], [1.82, 1.91, 1.91], [7.73, 8.7, 0.59], [1.93, 7.02, 10.49], [0.19, 9.79, 0.1], [3.56, 6.26, 7.65], [2.86, 10.42, 10.24], [0.18, 4.54, 4.65], [2.09, 10.05, 2.59], [7.44, 10.68, 5.71], [5.25, 6.4, 10.53]]}}, "density": {"method": "The volume that VASP's r²SCAN+rVV10 gave after the learned potential's quench.", "known_error": "It was 4% from the measured density (root mean square) in 45 oxide glasses and dense films.", "g_per_cm3": 6.26}, "thermal_conductivity": {"method": "Calculated by the harmonic theory of Allen and Feldman, in r²SCAN+rVV10 without spin, by our plane-wave PAW DFT code. That relaxed the cell's atoms again at its volume, to 0.003 eV/Å, and found its force constants by perturbation theory, at 500 eV and Γ. They were interpolated to 4×4×4 wavevectors, with the long-ranged forces of the Born charges. A mode's diffusivity sums its couplings to the others by the heat flux, and we gave that sum's delta function a Gaussian's standard deviation of 0.98 meV, which is four spacings of the lower half of the modes. The modes have Bose–Einstein statistics, and the structure is frozen at every temperature. Anharmonicity, the long free paths of sound waves, any electrons' heat and a film's interfaces are left out.", "known_error": "It usually reads low, and it failed its check on films. For about 55 bulk oxide glasses at room temperature, it gave a median 0.8 of the measured value, and 0.65 to 1.1 for eight in ten. About a quarter of those were measured as diffusivities, which we multiplied by our own heat capacities. For 19 oxide and nitride films the median was 0.8 too, but that range was 0.5 to 1.6, and it predicted the changes between one laboratory's films no better than assuming none. In–Zn and In–Ga–Zn oxides read 0.45 to 0.75, and no oxide of Hf or Zr could be checked. Other temperatures are nearly unchecked, and the cold values can be much lower still, as Si₃N₄'s was at 100 K.", "at_300_k_w_per_m_k": 0.859, "along_x_y_and_z_at_300_k_w_per_m_k": [0.844, 0.843, 0.891], "by_temperature_w_per_m_k": {"100 K": 0.476, "150 K": 0.632, "200 K": 0.738, "250 K": 0.81, "300 K": 0.859, "400 K": 0.918, "500 K": 0.95, "600 K": 0.968}}, "dielectric_response": {"method": "Perturbation theory in r²SCAN+rVV10 by our DFT code, on a shifted 2×2×2 mesh, with the ions' part from the harmonic modes at Γ. One soft mode can dominate that part in a cell.", "known_error": "These weren't themselves checked against measurements. In 356 oxide cells both constants were a median 2% above those of a method in VASP, whose static constant erred by about 25% against measured oxides. That one was 1.6 to 1.8 times too high for five of nine films with much La or Zr, and only 0.4 to 0.6 of the four highest measured constants, those of Nb₂O₅, SrTa₂O₆, LaLuO₃ and a bismuth borate.", "electronic_dielectric_constant": 4.32, "static_dielectric_constant": 14.5, "mean_born_charges_e": {"Ga": 3.03, "In": 3.23, "O": -2.1, "Sn": 4.01, "Zn": 2.16}}, "run_times": ["r²SCAN+rVV10 relaxation, perturbation theory with a field and Allen–Feldman sums in our DFT code (101 atoms): 730 s on 16 vCPUs (AMD EPYC)."]}